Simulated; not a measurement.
{"formula": "Cu2CdSiSe3S", "space_group": "Cm", "property": "point defect", "of": {"defect": "S vacancy"}, "method": {"name": "DD-RSH-CAM supercell at one k-point, with the atoms held where r²SCAN left them after a search in PBEsol, and corrected for its size", "program": "VASP 6.6.1, with our DFT code for the band gap and the permittivities, our DFT code for the step to the valence-band top, and pydefect 0.10.1 for the correction", "known_error": "Seven anion vacancies' levels were 0.2 eV from measured ones on average. Any check of this hybrid's levels against measurement, here or in the notes, used r²SCAN's step from the supercell's highest filled level to the valence-band top. None was repeated with the hybrid's own step, which is used here. That step is calculated in our DFT code, and is taken to be the same in VASP."}, "notes": ["Charges from +2 to −2 were calculated, in a supercell of 48 atoms whose images lie 10.4 Å apart. There, at one mean-value k-point, away from Γ, VASP relaxed 15 defect structures with PBEsol, and then, with r²SCAN, the best at each charge that the defect held. A relaxation stops, often at its first step in the second functional, once it is predicted to gain under 4 meV more in the first or 8 meV in the second, and that gain is counted. One that runs out of steps may have up to 50 meV left. The size correction (after Kumagai and Oba) uses a static permittivity of 10.1 to 11.2 by axis.", "Only the nearest neighbours are listed, so longer bonds may be left out.", "The remaining notes are on the crystal's structure and ground state.", "r²SCAN puts Cu's and Ag's filled d levels too high, so such a compound's gap is typically 0.6 to 1.1 eV too narrow, and can close."], "caution": "Some of these results are doubtful; see the notes after them.", "structure": {"cell": {"a": 7.996, "b": 8.022, "c": 6.658, "beta": 126.3}, "sites": [["Cu", "4b", 0, 0.2357, 0], ["Cd", "2a", 0.4883, 0, 0.4791], ["Si", "2a", 0.9994, 0, 0.4806], ["Se", "2a", 0.6423, 0, 0.2172], ["Se", "4b", 0.1274, 0.2235, 0.7484], ["S", "2a", 0.0897, 0, 0.2321]], "relaxed_in": "r²SCAN", "starting_structure": "a calculated one from the Open Quantum Materials Database"}, "values": {"host_band_gap_eV": 2.19, "stable_charges": [2, 0, -2], "further_charges_may_be_stable": true, "transition_levels": [{"charges": "+2/0", "above_valence_band_eV": 0.5, "below_conduction_band_eV": 1.68}, {"charges": "0/-2", "above_valence_band_eV": 2.07, "below_conduction_band_eV": 0.12}]}, "ground_state": {"method": "r²SCAN", "program": "our DFT code", "energy_above_hull_meV_per_atom": 7, "magnetic_order": "none"}, "notes_on_the_results": {"notes": ["VASP then ran DD-RSH-CAM on five of the defect's structures and on the perfect cell, with the atoms held. Those are the states that were stable in r²SCAN or might become so, and the hybrid hasn't tested any other charge. The valence-band top is the perfect cell's highest level, moved by DD-RSH-CAM's own step from its k-point to the true top, and the gap of 2.2 eV is DD-RSH-CAM's by our DFT code. The step from the perfect cell's highest filled level to the valence-band top is 0.29 eV, by two DD-RSH-CAM runs in our DFT code on r²SCAN's structures: the perfect supercell at its one k-point, and the crystal's own cell on a k-mesh. Having only one k-point shifts that level, usually downwards through the exact exchange, and counting the step from it cancels that error. DD-RSH-CAM's share of exact exchange falls from 100% at short range to 12% at long range, which is the inverse of the crystal's electronic permittivity, and is half way between at 0.4 Å. In our tests DD-RSH-CAM gives Cu₂O its measured gap, but makes those of CuCl, CuBr and CuI 0.5 to 0.8 eV too wide.", "As the Fermi level rises through the gap, the defect's charge goes from +2 to 0, then −2. (+2/0) lies 0.50 eV above the valence-band top and 1.68 eV below the conduction-band bottom. It takes more than one electron at once (negative U), and there the charge +1 lies 0.50 eV higher. (0/−2) lies 2.07 eV above the valence-band top and 0.12 eV below the conduction-band bottom. It takes more than one electron at once, but there the charge −1 lies 0.08 eV higher, so near that a negative U isn't shown.", "Counting from the valence-band top, the study from r²SCAN's energies, in HSE06's gap of 1.7 eV, has (+2/0) at 0.37 eV; (0/−2) at 1.62 eV. That puts (+2/0) 1.30 eV and (0/−2) 0.05 eV below HSE06's conduction-band bottom.", "At a charge of +2, one Si atom nearby moves 1.2 Å away from the site, and then has 3 Se at 2.25 to 2.28 Å and 2 Cu at 2.57 to 2.66 Å. At a charge of 0, one Cd atom nearby moves 1.0 Å towards the site, and then has 1 Si at 2.66 Å and 2 Se at 2.76 Å. At a charge of −2, one Cu atom nearby moves 1.6 Å towards the site, and then has 1 Si at 2.25 Å, 1 Cu at 2.45 Å and 1 Cd at 2.55 Å.", "At a charge of +2, DD-RSH-CAM leaves a force of 1.0 eV/Å, net of any in the perfect cell, on an atom, so that state might gain up to some tenths of an eV by relaxing.", "That near the conduction-band bottom, and at so high a charge, (0/−2) may not lie in the gap at all, given the error of the correction for the cell's size."]}, "run_times": {"this_property": ["Our DFT code, r²SCAN DFPT permittivity and Born charges with their ground state (8 atoms, 128 k-points, 432-point k-mesh for the density and further k-points of its own for the field's response): 93 s on 16 vCPUs (AMD EPYC).", "Our DFT code, RPA@r²SCAN dielectric matrix at one q-point with its ground state (8 atoms, 4 k-points, 718 empty bands, 150 eV screening cutoff): 24 s on 16 vCPUs (Intel Xeon).", "Our DFT code, DD-RSH-CAM single point (8 atoms, 100 k-points): 99 s on 16 vCPUs (Intel Xeon).", "Our DFT code, DD-RSH-CAM's screened stand-in single point with band energies (8 atoms, 100 k-points, bands at 2 k-points): 3.3 min on 16 vCPUs (Intel Xeon).", "Our DFT code, r²SCAN single point (8 atoms, 60 k-points): 9 s on 4 vCPUs (AMD EPYC).", "Our DFT code, HSE06 single point with band energies (8 atoms, 100 k-points, bands at 2 k-points): 2.0 min on 16 vCPUs (Intel Xeon).", "Our DFT code, r²SCAN single point with band energies (8 atoms, 5×5×5 k-mesh, bands at 4 k-points): 28 s on 4 vCPUs (Intel Xeon).", "Our DFT code, r²SCAN DFPT Γ-point phonons, permittivity and Born charges with their ground state (8 atoms, 128 k-points, 432-point k-mesh for the density and further k-points of its own for the field's response): 2.2 min on 16 vCPUs (AMD EPYC).", "pydefect, finite-size charge corrections, 19 runs: 2 to 4 s each on 4 vCPUs, summing to 43 s.", "Our DFT code, DD-RSH-CAM single point of the perfect supercell for the step to the valence-band top (48 atoms, 1 k-point): 45 s on 16 vCPUs (Intel Xeon).", "Our DFT code, DD-RSH-CAM single point with band edges for the step to the valence-band top (8 atoms, 125 k-points): 53 s on 16 vCPUs (Intel Xeon).", "Its runs, timed or not, include those on the perfect crystal, and the semilocal search for the defect's structures."]}}